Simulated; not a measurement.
{"formula": "Hf3ZrC2Sb2", "space_group": "P3m1", "property": "Bader charges", "method": {"name": "r²SCAN, with Bader's analysis of the density", "program": "our DFT code", "known_error": "In our tests on over 100 crystals, our DFT code's and VASP's mean charges of an element differed by 0.01 e in the median, and by about 0.3 e at most, in perchlorates, where our DFT code's match a calculation with all the electrons."}, "notes": ["A Bader charge is not an oxidation state: in a salt it's usually smaller, and in an alloy it also counts how the atoms share the space.", "Our own script averages the atoms' charges, and gives any maximum of the density on a bond between two like atoms of a non-metal or metalloid to those atoms.", "Electrons between the atoms, as in an electride, count as an atom's unless the density has a maximum there.", "The values leave out spin–orbit coupling."], "values": {"mean_charges_e": {"Hf": 1.7, "Zr": 1.62, "C": -2.26, "Sb": -1.1}, "mean_basin_volumes_Å3": {"Hf": 13.4, "Zr": 13.8, "C": 15.0, "Sb": 28.0}}, "structure": {"cell": {"a": 3.429, "c": 13.759}, "sites": [["Hf", "1a", 0, 0, 0], ["Hf", "1a", 0, 0, 0.3238], ["Hf", "1b", "1/3", "2/3", 0.4971], ["Zr", "1b", "1/3", "2/3", 0.8244], ["C", "1c", "2/3", "1/3", 0.4103], ["C", "1c", "2/3", "1/3", 0.9158], ["Sb", "1a", 0, 0, 0.6593], ["Sb", "1b", "1/3", "2/3", 0.1621]], "relaxed_in": "r²SCAN", "starting_structure": "a calculated one from the Open Quantum Materials Database"}, "ground_state": {"method": "r²SCAN", "program": "our DFT code", "energy_above_hull_meV_per_atom": 56, "magnetic_order": "none"}, "run_times": {"this_property": ["Our DFT code, r²SCAN single point with Bader charges (8 atoms, 784 k-points): 34 s on 4 vCPUs (AMD EPYC)."]}}